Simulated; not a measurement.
{"formula": "Ba2YV2F11", "space_group": "P3_2", "property": "refractive index and optical absorption", "method": {"name": "r²SCAN+U by independent particles, moved to HSE06's gap, without excitons, local fields, phonons or spin–orbit coupling", "program": "dft", "known_error": "We have no test on magnets, and in our tests on 54 other crystals with direct gaps over 1.2 eV, it missed the refractive index measured below the gap by 3% on average."}, "notes": ["In a magnet one shift for all transitions is crude, and those within an ion's own shell, which colour many such crystals, are missing.", "The onsets share the error of HSE06's gap. In our tests on 44 magnetic insulators of 3d metals, HSE06 missed the measured gap, mostly an edge of absorption, by 0.7 eV on average, and was usually too wide.", "The remaining notes are on the crystal's structure and ground state.", "In our tests on five chlorides and bromides, the gap in r²SCAN with a U was up to 1.5 eV too narrow. We have tested no fluoride, whose gap may be several eV too narrow.", "r²SCAN+U can choose the wrong magnetic order, or give one to a crystal that really has none."], "caution": "Some of these results are doubtful; see the notes after them.", "values": {"refractive_index_at_long_wavelengths": 1.56, "electronic_permittivity": 2.43, "refractive_index_at_589_nm": 1.57, "birefringence_at_long_wavelengths": 0.003, "birefringence_at_589_nm": 0.004, "abbe_number": 65, "onset_of_direct_absorption_at_1_per_μm_eV": 4.58, "onset_above_band_gap_eV": 0.9, "onset_of_direct_absorption_at_10_per_μm_eV": 9.18, "direct_absorption_at_589_nm_per_μm": 0, "efficiency_of_an_ideal_solar_cell_0.5_μm_thick_by_direct_absorption_percent": 0.0}, "structure": {"cell": {"a": 7.802, "c": 13.522}, "sites": [["Ba", "3a", 0.0085, 0.1254, 0], ["Ba", "3a", 0.5079, 0.224, 0.79], ["Y", "3a", 0.2258, 0.5594, 0.223], ["V", "3a", 0.0549, 0.4293, 0.7356], ["V", "3a", 0.3277, 0.2807, 0.5658], ["F", "3a", 0.0299, 0.4159, 0.1039], ["F", "3a", 0.0439, 0.1449, 0.5076], ["F", "3a", 0.0576, 0.4965, 0.5856], ["F", "3a", 0.0716, 0.79, 0.0371], ["F", "3a", 0.1121, 0.5102, 0.8875], ["F", "3a", 0.2362, -0.0204, 0.6122], ["F", "3a", 0.2839, 0.5991, 0.3951], ["F", "3a", 0.3249, 0.1723, 0.1117], ["F", "3a", 0.3591, 0.369, 0.9268], ["F", "3a", 0.4326, 0.3257, 0.4225], ["F", "3a", 0.6019, 0.3427, 0.6087]], "relaxed_in": "r²SCAN+U (U = 1 eV on V)", "starting_structure": "a calculated one from the Materials Project"}, "ground_state": {"method": "r²SCAN+U", "program": "dft", "energy_above_hull_meV_per_atom": 83, "magnetic_order": "ferrimagnetic"}, "notes_on_the_results": {"notes": ["Every transition is moved up by 0.95 eV, which makes the least direct gap 3.69 eV, as in HSE06. That is also its band gap, to within 0.02 eV.", "The transition across r²SCAN+U's least direct gap, at Γ, is forbidden or nearly so: its Kane energy 2|p|²/m is under 0.01 eV. No transition at that point up to 3.0 eV higher has a mean Kane energy of 1 eV.", "Direct absorption that is under 1 per μm, but can still matter in a thick piece, begins at the least direct gap of 3.69 eV.", "Some polarisation reaches 1 per μm at 4.52 eV, and at 4.70 eV all of them do, a spread of 0.17 eV. By axis, it is first reached at 4.61 eV across c and 4.55 eV along c. In between, the strongest absorption falls back to 1.1 per μm, at 4.62 eV.", "Up to 11 eV, the mean ε₂, smoothed by 0.1 eV, has a peak of 0.27 at 5.1 eV.", "The order of its spins splits polarisations that the given structure makes alike, so the spread of the onsets is unsure, and the birefringence may owe something to that order.", "The remaining notes are on the crystal's structure and ground state.", "The crystal's relaxation moved far from the starting structure.", "Its opposed V moments are equal, as in an antiferromagnet, and it counts as ferrimagnetic only because no symmetry relates their sites."]}, "run_times": {"this_property": ["HSE06 single point with band energies (48 atoms, 12 k-points, bands at 5 k-points, spin-polarised): 3.9 min on 32 vCPUs (Intel Xeon).", "r²SCAN+U single point with independent-particle optics (48 atoms, 72 k-points, 425 bands, k·p interpolation between the k-points, spin-polarised): 12 min on 16 vCPUs (Intel Xeon).", "r²SCAN+U single point with independent-particle optics (48 atoms, 72 k-points, 1 k-point for the optics, 152 empty bands, spin-polarised): 13 min on 16 vCPUs (Intel Xeon).", "Together these used 8.9 vCPU-hours."]}}